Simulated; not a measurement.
{"series": "WO2*, on the clean faces of conductors", "what_changes": "the face", "about": "These values are gathered from the members' own records, and the series may have further members that aren't given here. A pair of members is compared in the methods that have both. The methods disagree on it if two put it in opposite orders, each by more than any stated margin, and it's otherwise too close to tell if one is within that margin. Signs are counted likewise. A percentage is null where the mean size is within the margin. Agreement between methods doesn't show that they're right.", "quantities": [{"quantity": "the energy of WO2(g) → WO2*, in eV", "methods_and_checks": ["Plane-wave PAW DFT. rev-vdW-DF2 made the structures and vibrations, from starts that learned potentials proposed, and r²SCAN+rVV10, optB88-vdW and RPBE are single points on those structures. optB88-vdW is close kin to rev-vdW-DF2, so their agreement shows little, and RPBE has no dispersion, so it binds large fragments too weakly. A star marks what is adsorbed. Each fragment is alone in its cell on a clean face, where a film that grows is crowded and rough. Energies are electronic, with no zero-point energy unless they say so. Against 9 binding energies of H, O and small molecules on Ru, Rh and Ir, derived from measurements, the mean absolute error was 0.33 eV (29% of the mean size) in rev-vdW-DF2, 0.49 (43%) in r²SCAN+rVV10, 0.33 (29%) in optB88-vdW and 0.29 (25%) in RPBE. In rev-vdW-DF2, all of them were too strong. RPBE's error is mostly that of NH₃ and two alkanes, which it binds too weakly or not at all. In rev-vdW-DF2, 7 differences between them of over 0.2 eV (0.61 on average) were 25% off, and 100% had the right sign. So rev-vdW-DF2 missed our pass mark (0.2 eV and 25%, with differences under 50% off and 85% right in sign). Trends between faces are barely tested. No measured case had a halogen, a precursor or a large ligand, or was on Mo or a compound. In all 26 whole reactions that were checked against tabulated enthalpies (of metal halides, carbonyls and RuO₄), all four methods put the way from the gaseous precursor to the film too far uphill, by a mean 1.6 to 1.9 eV a molecule (47% to 57% of the mean size). Their spread doesn't show this error, and how it's shared among the steps is unknown."], "members": [{"member": "W(110)", "rev-vdW-DF2": -6.42, "r²SCAN+rVV10": -6.92, "optB88-vdW": -6.38, "RPBE": -5.34}, {"member": "tetragonal WSi₂(112)", "note": "It moves distant atoms of the slab by up to 0.41 Å, so its energy may include a change of the face itself.", "rev-vdW-DF2": -5.9, "r²SCAN+rVV10": -6.46, "optB88-vdW": -5.79, "RPBE": -4.9}], "agreement": {"margin": 0.05, "all methods but RPBE": {"on_each_member's_sign": {"agree": 2, "disagree": 0}, "on_each_pair's_order": {"agree": 1, "disagree": 0}}, "all methods": {"on_each_member's_sign": {"agree": 2, "disagree": 0}, "on_each_pair's_order": {"agree": 1, "disagree": 0}}, "r²SCAN+rVV10 against rev-vdW-DF2": {"on_each_member's_sign": {"agree": 2, "disagree": 0}, "on_each_pair's_order": {"agree": 1, "disagree": 0}, "mean_difference": -0.53, "mean_absolute_difference_as_percent_of_the_mean_size": 8.6, "mean_absolute_difference_in_changes_between_members_as_percent_of_their_mean_size": 11.5}, "optB88-vdW against rev-vdW-DF2": {"on_each_member's_sign": {"agree": 2, "disagree": 0}, "on_each_pair's_order": {"agree": 1, "disagree": 0}, "mean_difference": 0.075, "mean_absolute_difference_as_percent_of_the_mean_size": 1.2, "mean_absolute_difference_in_changes_between_members_as_percent_of_their_mean_size": 13.5}, "RPBE against rev-vdW-DF2": {"on_each_member's_sign": {"agree": 2, "disagree": 0}, "on_each_pair's_order": {"agree": 1, "disagree": 0}, "mean_difference": 1.04, "mean_absolute_difference_as_percent_of_the_mean_size": 16.9, "mean_absolute_difference_in_changes_between_members_as_percent_of_their_mean_size": 15.4}}}]}